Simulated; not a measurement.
{"formula": "Ba2Ti3S8", "space_group": "C2/m", "property": "phonon spectrum", "method": {"name": "harmonic phonons by finite displacements in r²SCAN+rVV10", "program": "Our DFT code for the forces and phonopy 4.13 for the interpolation, with our own scripts for the force constants and sums", "known_error": "In our tests of r²SCAN, 11 of 136 crystals with a measured structure had an imaginary mode, and in 7 crystals whose lowest mode was at 20i to 73i cm⁻¹, VASP's lay within 9 cm⁻¹ of it."}, "notes": ["The LO–TO splitting is from Born charges and ε∞ found by perturbation theory in our DFT code with r²SCAN.", "The optical frequencies at Γ are without the shift of the longitudinal modes.", "The zone's boundary is listed only where a wave doubles the cell.", "A negative frequency is an imaginary one.", "Wavevectors q are in the reciprocal axes of the conventional cell."], "caution": "Some of these results are doubtful; see the notes after them.", "values": {"has_imaginary_modes": null, "highest_frequency_cm-1": 407, "optical_frequencies_at_gamma_cm-1": [54, 65, 67, 79, 80, 89, 93, 102, 103, 124, 126, 152, 157, 170, 171, 173, 186, 196, 208, 219, 225, 230, 230, 240, 251, 257, 294, 297, 301, 307, 308, 322, 343, 350, 362, 365], "highest_longitudinal_frequency_at_gamma_cm-1": 407, "frequencies_at_zone_boundary_cm-1": {"q = (1, 0, 1/2)": [-7, 41, 44, 56, 68, 68, 70, 78, 93, 104, 120, 122, 138, 144, 156, 164, 165, 176, 184, 185, 187, 203, 213, 214, 217, 227, 255, 265, 284, 291, 294, 314, 316, 322, 336, 346, 358, 366, 385], "q = (0, 0, 1/2)": [5, 50, 60, 63, 71, 73, 79, 83, 90, 90, 106, 124, 133, 141, 154, 165, 171, 175, 182, 183, 186, 209, 214, 216, 216, 227, 255, 265, 284, 296, 304, 316, 323, 332, 338, 339, 349, 362, 364], "q = (1/2, 1/2, 1/2)": [14, 44, 50, 52, 64, 71, 76, 89, 98, 121, 125, 132, 146, 162, 166, 170, 170, 178, 179, 185, 195, 198, 212, 218, 220, 237, 239, 253, 288, 295, 298, 312, 315, 318, 332, 350, 351, 358, 374], "q = (1/2, 1/2, 0)": [36, 42, 51, 54, 55, 74, 82, 82, 92, 95, 124, 129, 139, 140, 151, 164, 175, 178, 180, 197, 199, 210, 216, 223, 231, 236, 249, 260, 284, 293, 294, 304, 326, 336, 338, 341, 356, 361, 365], "q = (1, 0, 0)": [36, 37, 38, 55, 69, 70, 76, 76, 93, 103, 103, 112, 120, 139, 146, 156, 164, 166, 175, 186, 196, 206, 223, 224, 230, 231, 242, 250, 257, 295, 299, 299, 304, 314, 323, 347, 353, 369, 406]}, "dispersion_cm-1": {"(ζ, 0, 0)": {"ζ = 0": [0, 0, 0, 54, 65, 67, 79, 80, 89, 93, 102, 115, 126, 128, 152, 157, 170, 171, 185, 196, 201, 208, 219, 225, 230, 231, 240, 251, 258, 294, 297, 301, 307, 310, 322, 344, 350, 362, 407], "ζ = 1/3": [9, 22, 40, 55, 62, 70, 76, 78, 78, 101, 102, 113, 126, 130, 150, 158, 167, 173, 184, 193, 196, 207, 220, 225, 230, 231, 240, 251, 257, 294, 297, 301, 306, 311, 322, 345, 351, 363, 407], "ζ = 1/2*": [6, 32, 51, 58, 62, 70, 72, 75, 77, 103, 104, 111, 125, 133, 148, 158, 166, 174, 184, 186, 196, 207, 222, 224, 230, 231, 241, 251, 257, 295, 297, 301, 305, 312, 323, 344, 353, 365, 407], "ζ = 1": [36, 37, 38, 55, 69, 70, 76, 76, 93, 103, 103, 112, 120, 139, 146, 156, 164, 166, 175, 186, 196, 206, 223, 224, 230, 231, 242, 250, 257, 295, 299, 299, 304, 314, 323, 347, 353, 369, 406]}, "(0, ζ, 0)": {"ζ = 0": [0, 0, 0, 54, 65, 68, 79, 80, 89, 93, 103, 124, 126, 143, 152, 167, 171, 173, 187, 196, 208, 219, 224, 225, 231, 240, 251, 257, 267, 294, 301, 307, 308, 322, 343, 350, 362, 365, 370], "ζ = 1/6*": [-5, 15, 35, 51, 61, 74, 77, 82, 89, 93, 104, 123, 130, 147, 153, 165, 169, 177, 185, 196, 207, 218, 222, 223, 230, 236, 249, 260, 271, 293, 299, 304, 316, 328, 342, 350, 361, 361, 369], "ζ = 1/2*": [32, 44, 49, 57, 62, 68, 77, 82, 86, 107, 122, 129, 138, 142, 146, 165, 174, 179, 181, 197, 199, 209, 216, 223, 231, 236, 249, 260, 284, 293, 294, 303, 330, 335, 340, 344, 354, 357, 365], "ζ = 1": [36, 37, 38, 55, 69, 70, 76, 76, 93, 103, 103, 112, 120, 139, 146, 156, 164, 166, 175, 186, 196, 206, 223, 224, 230, 231, 242, 250, 257, 295, 299, 299, 304, 314, 323, 347, 353, 369, 406]}, "(0, 0, ζ)": {"ζ = 0": [0, 0, 0, 59, 65, 67, 79, 80, 93, 102, 103, 121, 126, 152, 157, 170, 170, 171, 177, 196, 208, 219, 219, 226, 230, 231, 240, 251, 287, 294, 297, 301, 307, 322, 343, 350, 357, 362, 390], "ζ = 1/4*": [25, 37, 60, 61, 70, 71, 75, 79, 85, 104, 109, 122, 125, 132, 156, 166, 174, 174, 177, 192, 199, 211, 216, 221, 224, 226, 252, 259, 288, 289, 299, 310, 312, 330, 338, 351, 354, 357, 379], "ζ = 1/2": [5, 50, 60, 63, 71, 73, 79, 83, 90, 90, 106, 124, 133, 141, 154, 165, 171, 175, 182, 183, 186, 209, 214, 216, 216, 227, 255, 265, 284, 296, 304, 316, 323, 332, 338, 339, 349, 362, 364]}}, "density_of_states": {"bin_width_cm-1": 25, "percent_of_modes": [1, 5, 10, 8, 6, 6, 9, 9, 9, 6, 4, 7, 7, 7, 6, 1, 0], "percent_imaginary": "<0.1"}, "mean_frequency_cm-1": null, "zero_point_energy_meV_per_atom": null, "vibrational_entropy_J_per_K_mol_atoms": null, "isochoric_heat_capacity_J_per_K_mol_atoms": null}, "structure": {"cell": {"a": 14.73, "b": 7.216, "c": 6.308, "beta": 107.39}, "sites": [["Ba", "4i", 0.2593, 0, 0.8192], ["Ti", "2a", 0, 0, 0], ["Ti", "4h", 0, 0.2615, 0.5], ["S", "4i", 0.0949, 0, 0.3891], ["S", "4i", 0.3947, 0, 0.533], ["S", "8j", 0.0928, 0.2353, 0.888]], "relaxed_in": "r²SCAN+rVV10", "starting_structure": "a calculated one from the Alexandria database"}, "ground_state": {"method": "r²SCAN+rVV10", "program": "our DFT code", "energy_above_hull_meV_per_atom": 104, "magnetic_order": "none"}, "notes_on_the_results": {"notes": ["The force constants are from frozen waves at 6 distinct wavevectors, on a superlattice that is at least 12 Å across. One more wave was calculated, where the interpolation was imaginary. One further wave was calculated apart, and the interpolation doesn't use it.", "It isn't settled whether any mode is imaginary. The lowest calculated mode is 7i cm⁻¹ at q = (1, 0, 1/2). That mode's stiffness is within the calculation's noise of zero. It has 83% of its kinetic energy on Ti and 12% on S. Ti moves furthest.", "The sums over the modes don't count as values, since they need every mode to be real, which is in doubt. With every imaginary mode taken as a real one of the same size, the sums over the zone give a mean frequency of 196 cm⁻¹, a zero-point energy of 36.4 meV per atom, and at 298 K an entropy of 32.0 and a heat capacity of 22.8 J/(K·mol of atoms).", "The dispersion's lines are in the reciprocal axes of the conventional cell, and run from Γ up to the wave that doubles the primitive cell. A point with * is interpolated, which is least sure for the lowest branches, and can make a real mode imaginary. At ζ = 0 the longitudinal modes have their shift for that direction. A mode with * that lies below the lowest calculated one may be the interpolation's own error. Here the interpolation may well make the lowest modes too soft.", "The remaining notes are on the crystal's structure and ground state.", "At its size, the gap in r²SCAN+rVV10 is typically 20 to 40% too narrow, by our tests, and can be under half the real one."]}, "run_times": {"this_property": ["Our DFT code, r²SCAN+rVV10 single point, 132 runs: from 10 s (13 atoms, 192 k-points) to 6.7 min (78 atoms, 36 k-points) on 16 vCPUs, summing to 2.0 h.", "Our DFT code, r²SCAN DFPT permittivity and Born charges with their ground state (13 atoms, 75 k-points, further k-points of its own for the field's response): 40 s on 16 vCPUs (AMD EPYC).", "phonopy, phonon spectrum and thermal properties from given force constants (13 atoms): 5 s on 4 vCPUs (AMD EPYC).", "phonopy, phonon density of states from given force constants (13 atoms): 3 s on 4 vCPUs (AMD EPYC).", "phonopy, phonon dispersion from given force constants (13 atoms): 2 s on 4 vCPUs (AMD EPYC).", "Together these used 33 vCPU-hours."]}}